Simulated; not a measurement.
{"formula": "Nd3Ni6Ga2", "space_group": "Im-3m", "property": "Raman spectrum", "method": {"name": "harmonic modes at Γ, from force constants by perturbation theory in r²SCAN", "program": "Our DFT code, with our own scripts for the modes and their symmetries", "known_error": "In our tests on 8 metals, half of 23 measured Raman lines were met within 2.1%, but three were 13 to 15% off; none of those crystals had an imaginary mode at Γ."}, "notes": ["The lines' areas aren't calculated.", "The k-points can move a metal's low modes far: in our tests a denser mesh raised one by half in one metal, and made a large imaginary one real in another.", "Our tests of these vibrations against measurement had no crystal with a partly filled 4f shell in the core.", "The remaining notes are on the crystal's structure and ground state.", "Nd is calculated as trivalent, with its 4f electrons held in the core, so their moment and levels are left out. Its PAW file is pslibrary's, regenerated with an added f projector that was set by agreement with VASP."], "caution": "Some of these results are doubtful; see the notes after them.", "values": {"lines_allowed_by_symmetry": 8, "strongest_line_cm-1": null, "strongest_line_percent_of_area": null, "strongest_line_efficiency_1e-9_per_cm_per_sr": null, "total_efficiency_1e-9_per_cm_per_sr": null, "lines": [{"frequency_cm-1": 80, "symmetry": "Eg", "kinetic_energy_and_motion": "Nd 67%, Ni 33%"}, {"frequency_cm-1": 95, "symmetry": "T2g", "kinetic_energy_and_motion": "Nd 79%, Ni 21%"}, {"frequency_cm-1": 104, "symmetry": "A1g", "kinetic_energy_and_motion": "Ni 51%, Nd 49%"}, {"frequency_cm-1": 152, "symmetry": "T2g", "kinetic_energy_and_motion": "Ni 91%"}, {"frequency_cm-1": 160, "symmetry": "Eg", "kinetic_energy_and_motion": "Ni 71%, Nd 29%"}, {"frequency_cm-1": 162, "symmetry": "A1g", "kinetic_energy_and_motion": "Nd 51%, Ni 49%"}, {"frequency_cm-1": 162, "symmetry": "Eg", "kinetic_energy_and_motion": "Ni 96%"}, {"frequency_cm-1": 194, "symmetry": "T2g", "kinetic_energy_and_motion": "Ni 88%"}], "optical_modes_by_where_symmetry_allows_them": {"Raman": "2A1g + 3Eg + 3T2g", "infrared": "6T1u", "neither Raman nor infrared": "A2g + 2A2u + 2Eu + 3T1g + 4T2u"}}, "structure": {"cell": {"a": 8.999}, "sites": [["Nd", "12e", 0.2915, 0, 0], ["Ni", "24h", 0, 0.3345, 0.3345], ["Ga", "8c", 0.25, 0.25, 0.25]], "relaxed_in": "r²SCAN", "starting_structure": "a calculated one from the Materials Project"}, "ground_state": {"method": "r²SCAN", "program": "our DFT code", "energy_above_hull_meV_per_atom": 15, "magnetic_order_without_4f_moments": "none"}, "notes_on_the_results": {"notes": ["In r²SCAN the crystal has no gap, so any laser would be in resonance.", "An imaginary frequency means that in r²SCAN the crystal would distort along that vibration. Moving the atoms along the vibration at 22i cm⁻¹ would lower the space group to Im-3.", "An imaginary mode, A2g at 22i cm⁻¹, isn't Raman-active, and so isn't among the lines.", "Its harmonic spectrum, by frozen waves, has a mode of 24i cm⁻¹ at Γ, so the crystal may distort at 0 K, and all of this is for the undistorted structure."]}, "run_times": {"this_property": ["Our DFT code, r²SCAN DFPT Γ-point phonons with their ground state (22 atoms, 7×7×7 k-mesh): 2.2 h on 16 vCPUs (Intel Xeon)."]}}